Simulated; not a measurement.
{"conductor": "Nb (bcc)", "space_group": "Im-3m (229)", "shape": "a free-standing (110) film", "atoms_in_the_bare_cut's_repeat": "Nb4", "nominal_thickness_nm_at_r²SCAN's_lattice": 0.94, "series": ["The (110) films of Nb (bcc)"], "about": "The ballistic conductance counts the channels that are open along the current, with the atoms at rest. It's the most that this perfect periodic structure could pass, with ideal contacts, and isn't a resistivity: a real line conducts far less once it's longer than a mean free path, and roughness can scatter its surface's states most.", "method": "Plane-wave PAW DFT in VASP, in r²SCAN, PBEsol, RPBE and PBEsol+SOC, at 450 eV, with the datasets Nb_pv, about 15 Å of vacuum and no dipole correction. The structure is r²SCAN's, and in PBEsol and RPBE it's scaled evenly to that method's own bulk volume, without being relaxed again. PBEsol+SOC adds spin–orbit coupling to PBEsol's converged potential, without further self-consistency. The self-consistent run, which gives the work function, has a Gaussian smearing of 0.06 eV, and k-points that span 60 Å or more. In its fixed potential we took the bands and their slopes at 2248 k-points in r²SCAN, on a mesh that is 3 times as fine near the Fermi level. Our own script then continued each level linearly across its cell of that mesh, found the chemical potential at 300 K, and averaged the number of open channels over the electrons' energies. The bulk's values are calculated likewise, along the same direction. The nominal thickness is that of a layer that holds the conductor's atoms at the bulk's mean volume for an atom. The excess energy is at 0 K, over as much of the bulk crystal as its atoms make. 1 fΩ m² is 10⁻¹⁵ Ω m², and one quantum is 77.5 µS.", "structure_found_by": "It's a flat cut through the crystal. It keeps r²SCAN's bulk lattice along its plane, in the shortest repeat. PBEsol relaxed all its atoms, both as cut and from a shaken start with no symmetry. The shaken one ended no lower, to within 4 meV, so r²SCAN then relaxed the other. Longer repeats and other packings weren't searched, so it needn't be the lowest form, and a real film might reconstruct or break up. r²SCAN's relaxation has 0.1 eV of smearing, and k-points that span 40 Å or more. With those it also tried a start with parallel moments and one with mixed signs. No moment of 0.1 μB stayed that lowers the cell by 3 meV, so the final runs start with no spin.", "tests": "Our sums gave free electrons' exact conductance within 1% in one, two and three dimensions, but they can miscount at a node or a small gap, usually upwards, unless the mesh there is very fine. Several metals' bulk conductances are within about 1% of those that a second code, our DFT code, gave by another method, and CoSi's and CuAl2's within 3%. A finer mesh moved most tested bulks' by at most about 1%. In seven films, of Cu, Ru, Mo, NiAl, MoP, CoSi and NbAs, a cutoff of 600 eV, 5 Å more vacuum, denser k-points or a finer mesh for the bands moved r²SCAN's conductance by at most 1.1%, its excess energy by 0.4% and its work function by 0.03 eV (0.7%). ", "lab_check": "The conductance hasn't been checked against measurements. The work functions missed our check, on 24 clean faces of ten elements, in films of 1.5 nm or more, against Derry, Kern and Worth's recommended values (as arXiv:1902.07811 quotes them). On average r²SCAN's were 0.28 eV (5.9%) off, PBEsol's 0.20 eV (4.2%) and RPBE's 0.41 eV (8.7%), mostly too low, where our mark was 5%. Their changes between faces were 38 to 43% off, against a mark of 35%, though about 89% had the right sign.", "results": {"r²SCAN": {"ballistic_conductance_along": {"[1-1-1]": {"in_quanta_of_2e2_over_h_per_nm_of_width": 16.3, "per_area_of_the_cross_section_per_fOhm_m2": 1.35, "the_bulk's_per_fOhm_m2": 1.85, "over_the_bulk's": 0.728, "quanta_with_the_chemical_potential_shifted_by_eV": {"-0.2": 18.9, "-0.1": 18.0, "+0.1": 15.0, "+0.2": 14.1}, "conductivity_over_the_bulk's_if_all_states_had_one_lifetime": 0.601}, "[001]": {"in_quanta_of_2e2_over_h_per_nm_of_width": 20.0, "per_area_of_the_cross_section_per_fOhm_m2": 1.65, "the_bulk's_per_fOhm_m2": 1.91, "over_the_bulk's": 0.866, "quanta_with_the_chemical_potential_shifted_by_eV": {"-0.2": 21.8, "-0.1": 21.2, "+0.1": 18.8, "+0.2": 17.2}, "conductivity_over_the_bulk's_if_all_states_had_one_lifetime": 0.811}}, "density_of_states_at_the_chemical_potential_per_eV_and_atom_of_the_conductor": 1.3, "the_bulk's_density_of_states": 1.43, "work_function_eV": 4.59, "excess_energy_eV_per_atom": 0.532, "excess_energy_per_nominal_surface_J_m2": 2.19}, "PBEsol": {"lengths_scaled_by": 0.9894, "ballistic_conductance_along": {"[1-1-1]": {"in_quanta_of_2e2_over_h_per_nm_of_width": 16.3, "per_area_of_the_cross_section_per_fOhm_m2": 1.36, "the_bulk's_per_fOhm_m2": 1.92, "over_the_bulk's": 0.71, "quanta_with_the_chemical_potential_shifted_by_eV": {"-0.2": 19.1, "-0.1": 18.0, "+0.1": 15.4, "+0.2": 14.9}, "conductivity_over_the_bulk's_if_all_states_had_one_lifetime": 0.599}, "[001]": {"in_quanta_of_2e2_over_h_per_nm_of_width": 20.4, "per_area_of_the_cross_section_per_fOhm_m2": 1.7, "the_bulk's_per_fOhm_m2": 1.98, "over_the_bulk's": 0.86, "quanta_with_the_chemical_potential_shifted_by_eV": {"-0.2": 21.6, "-0.1": 21.4, "+0.1": 19.1, "+0.2": 17.4}, "conductivity_over_the_bulk's_if_all_states_had_one_lifetime": 0.809}}, "density_of_states_at_the_chemical_potential_per_eV_and_atom_of_the_conductor": 1.23, "the_bulk's_density_of_states": 1.44, "work_function_eV": 4.61, "excess_energy_eV_per_atom": 0.544, "excess_energy_per_nominal_surface_J_m2": 2.29}, "RPBE": {"lengths_scaled_by": 1.0061, "ballistic_conductance_along": {"[1-1-1]": {"in_quanta_of_2e2_over_h_per_nm_of_width": 16.2, "per_area_of_the_cross_section_per_fOhm_m2": 1.33, "the_bulk's_per_fOhm_m2": 1.84, "over_the_bulk's": 0.722, "quanta_with_the_chemical_potential_shifted_by_eV": {"-0.2": 18.8, "-0.1": 18.0, "+0.1": 14.9, "+0.2": 14.0}, "conductivity_over_the_bulk's_if_all_states_had_one_lifetime": 0.597}, "[001]": {"in_quanta_of_2e2_over_h_per_nm_of_width": 19.9, "per_area_of_the_cross_section_per_fOhm_m2": 1.63, "the_bulk's_per_fOhm_m2": 1.89, "over_the_bulk's": 0.863, "quanta_with_the_chemical_potential_shifted_by_eV": {"-0.2": 21.7, "-0.1": 21.2, "+0.1": 18.6, "+0.2": 16.6}, "conductivity_over_the_bulk's_if_all_states_had_one_lifetime": 0.804}}, "density_of_states_at_the_chemical_potential_per_eV_and_atom_of_the_conductor": 1.38, "the_bulk's_density_of_states": 1.55, "work_function_eV": 4.37, "excess_energy_eV_per_atom": 0.47, "excess_energy_per_nominal_surface_J_m2": 1.91}, "PBEsol+SOC": {"lengths_scaled_by": 0.9894, "ballistic_conductance_along": {"[1-1-1]": {"in_quanta_of_2e2_over_h_per_nm_of_width": 16.3, "per_area_of_the_cross_section_per_fOhm_m2": 1.36, "the_bulk's_per_fOhm_m2": 1.92, "over_the_bulk's": 0.707, "quanta_with_the_chemical_potential_shifted_by_eV": {"-0.2": 19.0, "-0.1": 17.9, "+0.1": 15.2, "+0.2": 14.7}, "conductivity_over_the_bulk's_if_all_states_had_one_lifetime": 0.594}, "[001]": {"in_quanta_of_2e2_over_h_per_nm_of_width": 20.4, "per_area_of_the_cross_section_per_fOhm_m2": 1.7, "the_bulk's_per_fOhm_m2": 1.97, "over_the_bulk's": 0.86, "quanta_with_the_chemical_potential_shifted_by_eV": {"-0.2": 21.5, "-0.1": 21.4, "+0.1": 19.1, "+0.2": 17.3}, "conductivity_over_the_bulk's_if_all_states_had_one_lifetime": 0.805}}, "density_of_states_at_the_chemical_potential_per_eV_and_atom_of_the_conductor": 1.23, "the_bulk's_density_of_states": 1.45}}, "agreement_on_the_conductance_per_area": {"[1-1-1]": {"range_across_methods_as_percent_of_their_mean": 3, "it_is": "below the bulk's in every method"}, "[001]": {"range_across_methods_as_percent_of_their_mean": 4, "it_is": "below the bulk's in every method"}}, "inside_the_film": {"about": "In r²SCAN. The shares of the conductance along [1-1-1] weigh each state by its projections on the atoms' spheres, which favour d orbitals.", "layers": 4, "spacings_of_the_top_layers_in_the_bulk_and_here_A": [[2.347, 2.23], [2.348, 2.362], [2.347, 2.23]], "percent_of_the_conductance_by_layer_from_the_top": [["Nb", 29.1], ["Nb", 20.9], ["Nb", 20.9], ["Nb", 29.1]]}, "structure_in_r²SCAN": {"repeat_A": [[2.8751, 0.0, 0.0], [-0.9584, 2.7107, 0.0]], "currents'_directions": {"[1-1-1]": [1.0, 0.0, 0.0], "[001]": [0.577, 0.816, 0.0]}, "atoms_A": [["Nb", 0.958, 1.355, 7.589], ["Nb", 0.0, 0.0, 9.819], ["Nb", 0.958, 1.355, 12.181], ["Nb", 0.0, 0.0, 14.411]]}, "run_times": ["r²SCAN relaxation of a bulk crystal, in VASP, 2 runs (1 atoms): 17 to 34 s each on 16 vCPUs (AMD EPYC).", "r²SCAN bands of a bulk crystal, in VASP (1 atoms): 292 s on 16 vCPUs (Intel Xeon).", "PBEsol relaxation of a bulk crystal, in VASP, 2 runs (1 atoms): 4 to 11 s each on 16 vCPUs (AMD EPYC).", "PBEsol bands of a bulk crystal, in VASP (1 atoms): 96 s on 16 vCPUs (AMD EPYC).", "RPBE relaxation of a bulk crystal, in VASP, 2 runs (1 atoms): 6 to 15 s each on 16 vCPUs (AMD EPYC, Intel Xeon).", "RPBE bands of a bulk crystal, in VASP (1 atoms): 129 s on 16 vCPUs (AMD EPYC).", "PBEsol bands with spin–orbit coupling of a bulk crystal, in VASP (1 atoms): 426 s on 16 vCPUs (AMD EPYC).", "PBEsol relaxation of a film, in VASP, 2 runs (4 atoms): 83 to 95 s each on 16 vCPUs (AMD EPYC, Intel Xeon).", "r²SCAN relaxation of a film, in VASP (4 atoms): 342 s on 16 vCPUs (AMD EPYC).", "r²SCAN single point of a film, in VASP, 2 runs (4 atoms): 172 to 412 s each on 16 vCPUs (AMD EPYC, Intel Xeon).", "r²SCAN bands of a film, in VASP (4 atoms): 1,548 s on 16 vCPUs (AMD EPYC).", "r²SCAN single point of a bulk crystal, in VASP (1 atoms): 78 s on 16 vCPUs (AMD EPYC).", "PBEsol bands of a film, in VASP (4 atoms): 572 s on 16 vCPUs (AMD EPYC).", "PBEsol single point of a bulk crystal, in VASP (1 atoms): 40 s on 16 vCPUs (Intel Xeon).", "RPBE bands of a film, in VASP (4 atoms): 959 s on 16 vCPUs (AMD EPYC).", "RPBE single point of a bulk crystal, in VASP (1 atoms): 26 s on 16 vCPUs (AMD EPYC).", "PBEsol bands with spin–orbit coupling of a film, in VASP (4 atoms): 5,254 s on 16 vCPUs (Intel Xeon)."]}